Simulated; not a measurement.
{"film": "amorphous In–Ga oxide (In:Ga = 3:1)", "defect": "one added H", "method": "Plane-wave PAW DFT in VASP 6.6.1, with the potentials In_d, Ga_d_GW, Zn, O and H, at 450 eV, in a periodic amorphous cell of about 72 metal atoms, made self-consistent at the one k-point (¼, ¼, ¼). Each run begins with a rough one in PBEsol, which in a charged cell gives a BRMIX warning, as it starts from neutral atoms. Every run is a single point at a structure that r²SCAN relaxed in our DFT code, in a cell that a learned potential had quenched. A defect's structure is a minimum from a search about one site. It needn't be the lowest there, nor its charge the stable one. The cell has one defect for about 100 O, and a uniform background cancels any charge. Its O are matched to the perfect film's by the least movement, which also names any vacant site, and a distance from the defect is from the nearest of that site and its H. r²SCAN and LAK are meta-GGAs, and HSE06 is a screened hybrid. A quadrupole coupling, as NMR sees it, is C_Q = eQV_zz/h, where V_zz is the largest principal value in size of the electric field gradient at the nucleus, with the atoms at rest and no spin. η is that tensor's asymmetry, from 0 to 1, and near 1 the sign of C_Q means little. Q is 2.85783 for ²H, −25.58 for ¹⁷O, 772 for ¹¹⁵In, 107 for ⁷¹Ga and 122 for ⁶⁷Zn, in mb (Pyykkö, Mol. Phys. 116, 1328, 2018), the last good to 8%. The cores are frozen, so their polarisation is left out. The atoms described are any H, any hydroxyl's O, the nearest metal to any H on metal and, where electrons are trapped, the nearby metal or pair of metals whose spheres gain most s electrons in r²SCAN. Beside an H, those must also match the metals that hold the electrons in our DFT code. If that leaves no O or no metal, the most changed one is added, which is that within 4 Å whose 1s level the defect moves most, up or down. In, Ga and Zn count as bonded to O within 2.65, 2.35 and 2.5 Å, and to H within 2.45, 2.2 and 2.25, and H to O within 1.3.", "film's_making": "The film is modelled by 8 cubic, periodic and stoichiometric cells of 180 atoms, with no surface and no hydrogen of their own. A learned potential cooled each from a melt, at 10 K/ps from 1,900 to 700 K, at no pressure. r²SCAN relaxed the cells to zero pressure, though a cube keeps a shear stress of about 1 GPa, and aged them: it put a vacancy (neutral, and +2) or a proton at each O, or a hydride beside each metal atom, relaxed, undid that and relaxed again, and kept any form that was over 0.04 eV lower with no O–O or metal–metal bond. A wider search can still find lower ones. A sputtered or ALD film isn't made so, and its structure may differ.", "known_errors": "Against PySCF's r²SCAN with all electrons in 11 small molecules, the gradients at In, Ga and Zn were on average 10 to 12% too small with the usual potentials, and 2 to 4% with semicore ones, which free the next s and p shells. With either they were about 4% too small at O, and 3% too large at H. In four cells of amorphous InGaZnO₄, semicore potentials raised In's by 10%, Ga's by 9% and Zn's by 4%. No value here is corrected for that. In five defects' cells with the usual potentials, a cutoff of 600 eV or four k-points moved an element's in r²SCAN by under 1% on average. No larger cell was tried, and no second code has repeated a film.", "lab_check": "Against seven measured couplings of Zn, Ga and O in crystalline oxides and hydroxides, r²SCAN's median miss was 20%, which misses our bar of 15%, LAK's 20% and HSE06's 18%. r²SCAN's were 20 to 26% too small at three Ga, 43% at the one Zn, and up to 17% too large at three O. With semicore potentials, which we tried afterwards, its median miss was 18%. We found none at In or H, or in a film.", "series": "Quadrupole couplings: added H atoms in amorphous In–Ga oxide (In:Ga = 3:1)", "cell": {"name": "cell 4, site 89", "atoms_with_no_defect": "In54 Ga18 O108", "side_Å": 13.26, "film's_density_g/cm³": 6.51}, "charge": "−1", "hydrogen_is": "H on metal", "atoms_within_4_Å_of_the_defect_or_described_below,_by_their_numbers_in_this_cell,_xyz_in_Å": "H 180: 0.00 0.00 0.00; Ga 54: 1.24 -0.43 -1.05; In 26: -1.61 0.32 0.58; O 106: 1.26 -1.86 0.25; O 140: -0.50 2.26 0.58; O 80: -0.14 -0.99 -2.26; O 178: 1.60 1.42 -1.26; Ga 67: -0.17 -2.18 1.43; O 89: -0.40 -0.23 2.59; In 46: 0.84 1.56 2.26; O 173: -2.01 -1.75 1.08; O 84: 2.60 0.92 1.30; O 94: -2.91 -0.07 -1.04; In 7: 0.16 3.03 -1.51; O 104: -1.77 2.14 -2.01; In 6: -1.71 0.11 -3.02; O 139: 2.77 -1.18 -1.90; O 167: -2.98 1.24 1.88; In 41: 2.82 2.58 0.05; O 161: -0.32 -3.90 0.64", "about_this_form": ["This form came from a search for H on metal, which usually isn't the lowest at this charge: in r²SCAN a hydroxyl beside a metal–metal bond is often lower.", "The film doesn't go back once this defect is undone, so its changes include a lasting rearrangement."], "nuclei": [{"nucleus": "²H of atom 180", "is": "an H on metal", "neighbours_(and_how_many_O_each_metal_has)": "Ga at 1.68 Å (4 O), In at 1.74 Å (5 O); nearest O at 2.27 and 2.39 Å", "C_Q_MHz": {"r²SCAN": 0.11, "LAK": 0.114, "HSE06": 0.114}, "η": {"r²SCAN": 0.05, "LAK": 0.04, "HSE06": 0.05}}, {"nucleus": "¹⁷O of atom 161", "is": "the most changed O within 4 Å", "neighbours_(and_how_many_O_each_metal_has)": "Ga at 1.80 Å (4 O), Ga at 1.90 Å (5 O), In at 2.04 Å (5 O)", "from_the_defect_Å": 3.96, "in_the_perfect_film": "Ga at 1.85 Å (4 O), Ga at 1.89 Å (5 O), In at 2.03 Å (4 O)", "moved_from_there_Å": 0.31, "in_the_perfect_film_in_r²SCAN": {"C_Q_MHz": 6.15, "η": 0.44}, "C_Q_MHz": {"r²SCAN": 5.16, "LAK": 4.7, "HSE06": 5.41}, "η": {"r²SCAN": 0.53, "LAK": 0.55, "HSE06": 0.52}}, {"nucleus": "⁷¹Ga of atom 54", "is": "the nearest metal to an H on metal", "neighbours": "O at 1.91, 1.91, 1.92 and 1.93 Å; H at 1.68 Å; nearest metal Ga at 3.21 Å", "from_the_defect_Å": 1.68, "in_the_perfect_film": "O at 1.83, 1.84, 1.85 and 1.88 Å; nearest metal Ga at 3.15 Å", "moved_from_there_Å": 0.22, "in_the_perfect_film_in_r²SCAN": {"C_Q_MHz": 14.1, "η": 0.58}, "C_Q_MHz": {"r²SCAN": 15.5, "LAK": 15.8, "HSE06": 15.9}, "η": {"r²SCAN": 0.18, "LAK": 0.18, "HSE06": 0.22}}], "other_atoms_within_4_Å": {"columns": "the atom (and its neighbours), its distance from the defect in Å, C_Q in MHz in the perfect film in r²SCAN, the same here in r²SCAN, LAK and HSE06, and η here in r²SCAN", "rows": ["In 26 (5 O and 1 H, was 6 O) 1.74 -162 -244 -245 -253 0.81", "O 106 (InGa2) 2.27 5.42 4.35 4.00 4.56 0.74", "O 140 (In4) 2.39 -2.01 -2.09 -2.05 -2.19 0.47", "O 80 (In2Ga) 2.47 6.21 5.96 5.52 6.25 0.28", "O 178 (In2Ga) 2.48 5.61 5.75 5.50 5.93 0.67", "Ga 67 (5 O) 2.61 -19.2 12.4 12.7 12.7 0.66", "O 89 (In4Ga) 2.63 2.13 1.85 1.82 1.89 0.35", "In 46 (6 O) 2.87 166 131 130 138 0.96", "O 173 (In3Ga) 2.87 3.71 3.57 3.39 3.72 0.34", "O 84 (In3) 3.05 5.38 5.04 4.69 5.29 0.34", "O 94 (In4) 3.09 -2.19 -2.75 -2.66 -2.87 0.35", "In 7 (6 O) 3.38 -122 -94 -92 -101 0.96", "O 104 (In3Ga) 3.43 2.60 2.38 2.28 2.44 0.08", "In 6 (6 O) 3.47 238 225 225 237 0.98", "O 139 (Ga3) 3.56 3.96 3.74 3.47 3.92 0.78", "O 167 (In4) 3.74 1.58 -1.51 -1.43 -1.62 1.00", "In 41 (5 O) 3.82 295 326 323 341 0.13"]}, "run_times": ["r²SCAN ground state, with core levels and field gradients, in VASP, 2 runs (180 to 181 atoms): 552 to 586 s each on 16 vCPUs (AMD EPYC, Intel Xeon).", "LAK ground state, with core levels and field gradients, in VASP (181 atoms): 1,212 s on 16 vCPUs (AMD EPYC).", "HSE06 ground state, with core levels and field gradients, in VASP (181 atoms): 2,871 s on 16 vCPUs (Intel Xeon)."]}